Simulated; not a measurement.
{"formula": "YNi2B", "space_group": "P6_222", "property": "plasma frequency and Fermi velocity", "method": {"name": "r²SCAN", "program": "The DFT code and BoltzTraP2 26.3.1", "known_error": "In our tests on 28 metals, its plasma frequencies missed the measured ones by 13% in the median and were mostly too high, most of all in the magnets Fe and FeSn, at 1.7 and 2.6 times the measured."}, "notes": ["BoltzTraP2 interpolated the bands from 259 irreducible k-points. The sums over the Fermi surface are at 300 K, without spin–orbit coupling. The plasma frequency is Drude's, unscreened. All electrons are taken to have one mean free path λ, which isn't calculated. Correlations that make electrons heavier are left out."], "structure": {"cell": {"a": 5.081, "c": 7.185}, "sites": [["Y", "3c", 0.5, 0, 0], ["Ni", "6i", 0.1429, 0.2858, 0], ["B", "3d", 0.5, 0, 0.5]], "relaxed_in": "r²SCAN", "starting_structure": "a calculated one from the Alexandria database"}, "values": {"plasma_frequency_eV": 1.89, "rms_fermi_velocity_1e5_m_per_s": 2.54, "resistivity_times_mean_free_path_1e-16_ohm_m2": 37.8, "lowest_plasma_frequency_eV": 1.68, "highest_plasma_frequency_eV": 2.25, "resistivity_times_mean_free_path_along_best_axis_1e-16_ohm_m2": 27.6, "resistivity_times_mean_free_path_along_worst_axis_1e-16_ohm_m2": 46.4}, "ground_state": {"method": "r²SCAN", "program": "dft", "energy_above_hull_meV_per_atom": 13, "magnetic_order": "none"}, "notes_on_the_results": {"notes": ["The plasma frequency is 1.68 eV in the ab plane and 2.25 along c, with a root mean square of 1.89. On their own k-mesh, these sums have 0.28 states per eV and atom at the Fermi level.", "The resistivity times λ is 46.4 × 10⁻¹⁶ Ω m² in the ab plane and 27.6 along c, with a harmonic mean of 37.8."]}, "run_times": {"this_property": ["r²SCAN single point with band energies (12 atoms, 384 k-points, bands at 48 k-points): 27 s on 4 vCPUs (AMD EPYC).", "r²SCAN single point with band energies, 4 runs (12 atoms, 384 k-points): from 12 s (bands at 105 k-points) to 33 s (bands at 320 k-points) on 16 vCPUs (AMD EPYC), summing to 86 s.", "BoltzTraP2, band interpolation and Boltzmann transport, 3 runs (12 atoms, 7 bands): from 4 s (48 irreducible k-points) to 4 s (259 irreducible k-points) on 4 vCPUs (AMD EPYC), summing to 12 s.", "Together these used 26 vCPU-minutes."]}}